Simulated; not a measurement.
{"formula": "NbFe2Pt8", "space_group": "C2/m", "property": "magnetocrystalline anisotropy and orbital moments", "method": {"name": "r²SCAN with spin–orbit coupling, in the projected form, by second variation, summed by tetrahedra", "program": "dft", "known_error": "On 20 ferromagnetic metals in our tests, given their measured structures and orders, it had the measured easy direction for 16 and the anisotropy constant within a factor of two for 10, but another order can reverse its sign. r²SCAN has no unique form for spins that can tilt. On 60 random magnets with small cells, in the DFT code but with smearing, older PAW data and coarser k-meshes, the spin–orbit part in its multicollinear form, which we trust less, differed from the projected form's by a median of 21%, and had the other sign for 6. In the projected form, second variation came within 10% of self-consistent runs for 56 of the 58 of those that had both."}, "notes": ["The anisotropy field is 2K/M, the magnetic hardness is √(K/μ₀M²), and the bound on the energy product is for a coercivity as large as that field.", "With so heavy an element, second variation can be a third off a self-consistent result.", "The anisotropy is for 0 K, and includes the dipolar energy. We haven't tested the orbital moments against measurements.", "An element's sites are numbered as they come in the structure.", "The remaining notes are on the crystal's structure and ground state.", "r²SCAN puts the magnetic metals Cr, Fe and Co too low in energy beside many of their compounds, so one that has been made can seem unstable, most of all where that element is among its competing phases.", "r²SCAN can give a metal moments that are too large, or that the real one lacks, and can choose the wrong order."], "values": {"anisotropy_constant_MJ_per_m3": 3.69, "anisotropy_energy_meV_per_magnetic_atom": 1.9, "easy_axis": "b", "hard_axis": "[−0.10 0 1]", "direction_is_clear_of_the_k_point_error": true, "anisotropy_field_T": 16, "magnetic_hardness_parameter": 3.76, "bound_on_the_energy_product_kJ_per_m3": 65, "spin_magnetisation_T": 0.57, "orbital_moments_μB": {"spins along b": {"Nb": -0.029, "Fe": 0.068, "Pt1": 0.064, "Pt2": 0.036, "Pt3": 0.033, "Pt4": 0.027}, "spins along [0.92 0 1]": {"Nb": 0.002, "Fe": 0.069, "Pt1": 0.06, "Pt2": 0.037, "Pt3": 0.03, "Pt4": 0.013}}}, "structure": {"cell": {"a": 14.041, "b": 3.94, "c": 6.269, "beta": 107.43}, "sites": [["Nb", "2a", 0, 0, 0], ["Fe", "4i", 0.2792, 0, 0.3551], ["Pt", "4i", 0.104, 0, 0.4532], ["Pt", "4i", 0.1819, 0, 0.9182], ["Pt", "4i", 0.36, 0, 0.8111], ["Pt", "4i", 0.4561, 0, 0.2736]], "relaxed_in": "r²SCAN", "starting_structure": "a calculated one from the Alexandria database"}, "ground_state": {"method": "r²SCAN", "program": "dft", "energy_above_hull_meV_per_atom": 37, "magnetic_order": "ferromagnetic"}, "notes_on_the_results": {"notes": ["Spin–orbit coupling is added to the collinear state by second variation. In r²SCAN the spin moments within atomic spheres are Nb −0.08, Fe 3.45, Pt1 0.28, Pt2 0.21, Pt3 0.19, Pt4 0.12 μB.", "The easiest direction is b. Spins along [0.92 0 1] cost 1.90 meV per magnetic atom more, and along [−0.10 0 1], the hardest, 3.81. The barrier between the first two is K = 3.69 MJ/m³, to within about 0.22 from the k-points and how they are summed.", "In meV per magnetic atom, the energy along [0.92 0 1] less that along b is made of +2.08 from spin–orbit coupling in second variation with smearing, −0.23 from removing the smearing and +0.05 from the dipolar fields between the atoms (without a sample's shape). Half the change in each element's spin–orbit energy is Nb −0.03, Fe +0.14, Pt +2.29. That splits what two elements cause together equally between them, and would add up to the first part if second order were exact.", "Orbital moments are means over a site's atoms, projected on orthogonalised (Löwdin) atomic orbitals, in second variation, and positive where parallel to the atom's spin.", "The dipolar part is summed over the spin density of the run without spin–orbit coupling. It leaves out each atom's field on itself, taking an atom to be all the points that lie nearest to it.", "In its projected form, r²SCAN sees the spin density only along the direction that is being tested, so a tilt of the spins away from that direction has no exchange field.", "The finest k-mesh has 7,290 points. The directions' energies are summed on it by tetrahedra, which have no smearing but converge more slowly with the k-mesh. The density, the spin and orbital moments and the elements' shares have a Gaussian smearing of 0.1 eV. The PAW data and the cutoff, of 627 eV, are the defaults of the DFT code."]}, "run_times": {"this_property": ["r²SCAN single point (11 atoms, 270 k-points, spin-polarised): 76 s on 8 vCPUs (Intel Xeon).", "NumPy and SciPy, dipolar sum over the spin density: 11 s on 8 vCPUs (Intel Xeon).", "r²SCAN single point with force-theorem magnetic anisotropy, continued from the converged state, 2 runs (11 atoms, 270 k-points, spin-polarised): 14 min (2,160-point k-mesh for the non-self-consistent bands) and 37 min (7,290-point k-mesh for the non-self-consistent bands) on 8 vCPUs (Intel Xeon).", "Together these used 7.0 vCPU-hours."]}}